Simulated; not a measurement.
{"series": "Reductive elimination of H–H from MoH2Z2, in the gas", "what_changes": "the ligand Z, which stays", "about": "These values are gathered from the members' own records, and the series may have further members that aren't given here. A pair of members is compared in the methods that have both. The methods disagree on it if two put it in opposite orders, each by more than any stated margin, and it's otherwise too close to tell if one is within that margin. Signs are counted likewise. A percentage is null where the mean size is within the margin. Agreement between methods doesn't show that they're right.", "quantities": [{"quantity": "the reaction's enthalpy at 298 K, in kJ/mol", "methods_and_checks": ["Single points, in Gaussian bases, on PBE0-D3(BJ) structures, with shared vibrational and spin–orbit terms. CCSD(T) is in a triple-zeta basis, with MP2's correction to quadruple zeta. A member may never have been made. The check that follows covers only the members that are marked as within it. On 16 measured enthalpies of reductive elimination (of H2, CH4, SiH4 or a halogen, mostly from groups 13 and 14), ωB97M-V is off by a mean of 11 kJ/mol (3.7%), and passes the marks that were set beforehand."], "members": [{"member": "MoCp2H2 (Z = Cp)", "ωB97M-V": 103.7, "PBE0-D3(BJ)": 109.7, "r²SCAN-D4": 111.9, "ωB97M(2)": 132.6, "CCSD(T)": 127.7}, {"member": "Mo(EtCp)2H2 (Z = EtCp, ethylcyclopentadienyl)", "ωB97M-V": 106.3, "PBE0-D3(BJ)": 110.3, "r²SCAN-D4": 113.2, "ωB97M(2)": 135.9}, {"member": "Mo(iPrCp)2H2 (Z = iPrCp, isopropylcyclopentadienyl)", "ωB97M-V": 106.2, "PBE0-D3(BJ)": 110.2, "r²SCAN-D4": 111.9, "ωB97M(2)": 135.2}], "agreement": {"margin": 4.0, "all methods": {"on_each_member's_sign": {"agree": 3, "disagree": 0}, "on_each_pair's_order": {"agree": 0, "disagree": 0, "too_close_to_tell": 3}}, "PBE0-D3(BJ) against ωB97M-V": {"on_each_member's_sign": {"agree": 3, "disagree": 0}, "on_each_pair's_order": {"agree": 0, "disagree": 0, "too_close_to_tell": 3}, "mean_difference": 4.67, "mean_absolute_difference_as_percent_of_the_mean_size": 4.4, "mean_absolute_difference_in_changes_between_members_as_percent_of_their_mean_size": null}, "r²SCAN-D4 against ωB97M-V": {"on_each_member's_sign": {"agree": 3, "disagree": 0}, "on_each_pair's_order": {"agree": 0, "disagree": 0, "too_close_to_tell": 3}, "mean_difference": 6.93, "mean_absolute_difference_as_percent_of_the_mean_size": 6.6, "mean_absolute_difference_in_changes_between_members_as_percent_of_their_mean_size": null}, "ωB97M(2) against ωB97M-V": {"on_each_member's_sign": {"agree": 3, "disagree": 0}, "on_each_pair's_order": {"agree": 0, "disagree": 0, "too_close_to_tell": 3}, "mean_difference": 29.2, "mean_absolute_difference_as_percent_of_the_mean_size": 27.7, "mean_absolute_difference_in_changes_between_members_as_percent_of_their_mean_size": null}}}]}